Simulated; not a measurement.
{"material": "amorphous SiO₂/largely crystalline HfO₂ with an oxide layer of 75% Al and 25% Ac", "family": "dipole layers between amorphous silica and largely crystalline hafnia", "design": {"dopant": "Ac", "codopant": "Al", "share": 75}, "added_cations_1e14_per_cm2": {"Ac": 1.81, "Al": 5.44}, "method": "Learned potentials made this structure. NEP89 quenched the two films, and PET-MAD relaxed them, and then, with every mass set to 25 u, melted the middle of the stack at 5000 K, held it at 3200 K for 4.5 ps, cooled it to 1400 K in 9 ps and then to 100 K, and relaxed it. r²SCAN at 500 eV (PAW, Γ point, dipole correction) then relaxed it for up to 12 steps, towards 0.12 eV/Å. Atoms tagged 0 stayed where the potentials put them, and those tagged 2 moved as one body. The undoped stacks' and crystalline oxides' values were calculated beforehand in the DFT code, with the same PAW files. A threshold shift is the vacuum step of a blank, which is the same stack with a layer of HfO₂, less this stack's.", "check_against_measurements": "This method missed its check: for six elements, differences between mean shifts were 0.32 V off, where 0.25 was allowed and predicting no change gives 0.44. That supports a large change's direction, and not its size. The other quantities are unchecked. No measured shift was compared for Ac. Measured with Al alone, in other stacks: +40 mV for each 10¹⁴/cm² (Suarez-Segovia et al., IEEE Electron Device Letters), and +0.12 V for 0.56 nm of its oxide (Zheng et al., IEEE Transactions on Electron Devices, 2022).", "limits": "There is no silicon channel, gate metal or fixed charge, and the layer was put at the interface by hand. The potentials have no explicit long-range electrostatics. PET-MAD's energies favour large dipoles more than r²SCAN's do, so it probably exaggerates differences between layers. The slab's free faces can set its gap. The melt's height is fixed by an assumed volume for each oxide, which the added thickness mostly repeats.", "note": "This is one small glass. Its step scatters from glass to glass by 0.6 to 1.2 V, depending on the layer, so only the mean of many is a prediction. A state's shares are as the DFT code divides it among the atoms, and another division would give other shares.", "zero_of_the_shifts": "The blank only adds HfO₂ to HfO₂, which should shift nothing, yet its vacuum step lies 0.26 ± 0.05 V from that of the stack with no layer, for an unknown cause. So the zero of these shifts is unsure by about that much, and those from the blank were mostly more negative than the measured ones. This layer's mean shift is negative from the blank and positive from the stack with no layer, so the calculation doesn't show which way it moves a threshold.", "threshold_shift_of_all_cells_V": {"mean": -0.082, "standard_error": 0.082, "cells": 128, "mean_from_the_stack_with_no_layer": 0.183}, "r2SCAN": {"vacuum_step_hafnia_less_silica_eV": -2.907, "slab_gap_eV": 2.94, "highest_filled_state_shares": {"O": 0.94, "Si": 0.03, "Hf": 0.0, "Al": 0.0, "Ac": 0.02}, "lowest_empty_state_shares": {"O": 0.39, "Si": 0.0, "Hf": 0.61, "Al": 0.0, "Ac": 0.0}, "threshold_shift_V": 1.941, "largest_force_left_eV_per_angstrom": 0.103, "dopants": {"Ac": {"effective_coordination_number": 4.14, "oxygen_bond_angstrom": 2.445, "share_of_its_oxygens_on_Si": 0.5, "share_of_its_oxygens_on_Hf": 0.7}, "Al": {"effective_coordination_number": 4.46, "oxygen_bond_angstrom": 1.815, "share_of_its_oxygens_on_Si": 0.43, "share_of_its_oxygens_on_Hf": 0.62}}, "Si_O_Si_bridges": 40, "oxygens_on_one_Si": 16, "O_O_bonds": 0}, "HSE06_on_that_structure": {"vacuum_step_hafnia_less_silica_eV": -3.079, "slab_gap_eV": 3.984}, "structure_from_the_learned_potentials": {"cell_angstrom": [10.5, 10.5, 29.0], "elements": "O Si Si Si O O O Si O O O O O O O Si O O Si Si O O Si O O Si O O Si O Si O Si O Si O O O Si O O O O O Si Si O O O Si O O O O Si O O Si O O O O O Si O Si O Si Si Si O O O O Hf O O O Hf Hf O Hf O Hf Hf O O Hf O O O O Hf O O O O Hf Hf O O O Hf O O Hf O O O O Hf O Hf Hf O O Hf Hf Hf O O O O O O O O O Hf O O Hf Hf Hf Hf O O O O Hf O O O O Al O O Ac O O O O O Al O Al Al O Ac O O Al O Al", "tags": "00010101100101010011101101110001011110000001000010010101011110101100010112121211111222221212111212222222112122211212121121221211112122121122211111111111111111111111", "positions_angstrom": [[7.743, 0.365, 5.664], [9.655, 6.299, 8.283], [7.18, 1.645, 6.539], [8.083, 7.448, 10.798], [1.966, 5.513, 5.866], [2.908, 3.873, 9.848], [10.245, 7.582, 7.498], [2.434, 9.102, 10.386], [1.772, 10.496, 10.977], [6.762, 8.245, 5.469], [7.498, 1.3, 8.117], [9.734, 0.428, 10.636], [8.402, 5.485, 7.632], [5.25, 9.656, 13.59], [0.429, 5.288, 8.204], [7.66, 4.676, 12.206], [3.124, 0.401, 6.89], [3.268, 7.054, 7.628], [1.295, 6.507, 11.927], [0.079, 3.751, 11.69], [6.593, 7.869, 10.252], [9.973, 4.476, 5.912], [5.08, 7.608, 10.804], [4.082, 1.488, 12.541], [5.882, 6.712, 7.457], [0.468, 3.208, 14.67], [8.664, 8.729, 11.596], [7.256, 10.435, 10.27], [1.796, 0.036, 7.76], [5.55, 1.588, 6.339], [4.544, 6.226, 8.215], [1.701, 7.716, 10.903], [3.195, 3.532, 8.307], [9.105, 6.934, 9.652], [7.153, 4.152, 15.14], [8.964, 3.75, 11.821], [5.553, 4.307, 15.59], [1.057, 1.199, 8.655], [6.973, 10.341, 8.666], [4.412, 6.795, 5.33], [4.245, 4.676, 7.832], [9.366, 8.758, 5.478], [4.045, 2.17, 8.415], [5.126, 7.086, 12.321], [7.913, 9.271, 6.058], [8.308, 4.665, 6.235], [7.144, 5.593, 5.431], [2.264, 9.379, 8.806], [3.894, 2.537, 17.114], [2.872, 6.86, 6.05], [5.365, 10.351, 8.308], [4.561, 6.399, 9.827], [7.734, 9.245, 7.707], [4.027, 8.865, 10.696], [6.051, 6.814, 5.845], [0.621, 2.575, 10.736], [7.751, 3.126, 6.209], [8.439, 10.345, 11.434], [0.457, 7.084, 13.198], [2.872, 10.378, 14.432], [1.792, 2.65, 15.5], [1.903, 3.441, 7.295], [7.935, 6.197, 11.777], [0.908, 4.65, 6.772], [0.541, 5.243, 11.202], [4.282, 0.426, 13.684], [0.64, 10.018, 6.789], [0.274, 8.526, 6.298], [4.538, 0.976, 7.457], [0.68, 1.032, 10.258], [1.712, 7.989, 5.66], [7.704, 4.857, 13.849], [9.054, 0.804, 19.169], [2.193, 5.772, 21.849], [10.395, 2.296, 19.563], [10.166, 2.276, 21.642], [7.079, 2.507, 15.078], [2.194, 9.272, 21.852], [4.817, 2.221, 19.369], [4.666, 5.91, 19.587], [7.973, 0.209, 16.057], [10.138, 5.575, 19.515], [1.356, 2.182, 18.164], [3.66, 9.271, 23.249], [6.324, 0.528, 22.147], [7.439, 2.279, 21.85], [4.911, 5.777, 21.665], [6.324, 7.526, 22.148], [6.087, 4.1, 19.929], [4.954, 0.525, 23.622], [3.351, 5.792, 18.02], [7.77, 4.028, 23.666], [7.472, 0.267, 17.963], [5.861, 5.939, 17.836], [0.489, 7.456, 19.877], [7.436, 9.277, 21.852], [3.706, 8.147, 17.127], [3.659, 2.27, 23.249], [8.916, 2.276, 23.23], [10.209, 7.526, 23.597], [7.768, 0.529, 23.665], [10.165, 5.775, 21.642], [3.658, 5.771, 23.247], [4.911, 9.276, 21.666], [8.678, 9.002, 18.301], [10.126, 9.436, 19.55], [2.511, 7.52, 23.665], [8.385, 6.129, 18.724], [2.512, 4.021, 23.665], [4.955, 7.522, 23.622], [1.08, 0.521, 22.13], [2.947, 5.091, 15.754], [1.971, 7.417, 18.16], [1.08, 4.021, 22.127], [3.651, 0.51, 19.264], [2.511, 0.521, 23.67], [1.541, 6.277, 14.662], [8.916, 5.775, 23.23], [2.426, 3.951, 17.526], [0.862, 4.035, 20.082], [10.21, 4.023, 23.598], [3.58, 3.797, 19.34], [10.207, 0.526, 23.598], [4.955, 4.025, 23.623], [5.961, 7.506, 20.044], [4.912, 2.278, 21.666], [1.206, 9.334, 18.375], [6.098, 9.318, 17.868], [4.888, 9.198, 19.474], [0.325, 4.756, 15.178], [2.194, 2.27, 21.851], [4.445, 6.338, 16.246], [1.079, 7.522, 22.127], [8.915, 9.275, 23.23], [7.339, 4.43, 18.327], [7.438, 5.776, 21.85], [7.952, 4.76, 16.416], [1.37, 7.786, 16.112], [7.77, 7.526, 23.664], [6.324, 4.027, 22.148], [10.165, 9.276, 21.642], [0.875, 5.621, 17.956], [0.952, 0.542, 20.053], [6.371, 2.319, 17.785], [2.055, 0.459, 18.447], [0.85, 3.358, 13.085], [8.215, 0.531, 12.905], [7.754, 7.492, 16.743], [2.506, 5.779, 12.802], [4.647, 1.378, 15.07], [5.965, 7.228, 15.172], [9.012, 3.689, 19.092], [9.737, 2.202, 14.84], [2.936, 1.344, 15.714], [2.562, 0.053, 16.797], [8.313, 1.208, 14.57], [2.762, 9.011, 15.758], [6.142, 0.512, 19.916], [3.94, 3.788, 11.85], [3.425, 7.667, 19.684], [3.471, 7.614, 14.678], [5.028, 7.951, 13.804], [6.268, 4.074, 11.763], [5.461, 2.54, 16.123]]}, "structure_after_r2SCAN": {"cell_angstrom": [10.5, 10.5, 29.0], "elements": "O Si Si Si O O O Si O O O O O O O Si O O Si Si O O Si O O Si O O Si O Si O Si O Si O O O Si O O O O O Si Si O O O Si O O O O Si O O Si O O O O O Si O Si O Si Si Si O O O O Hf O O O Hf Hf O Hf O Hf Hf O O Hf O O O O Hf O O O O Hf Hf O O O Hf O O Hf O O O O Hf O Hf Hf O O Hf Hf Hf O O O O O O O O O Hf O O Hf Hf Hf Hf O O O O Hf O O O O Al O O Ac O O O O O Al O Al Al O Ac O O Al O Al", "tags": "00010101100101010011101101110001011110000001000010010101011110101100010112121211111222221212111212222222112122211212121121221211112122121122211111111111111111111111", "positions_angstrom": [[7.743, 0.365, 5.664], [9.655, 6.299, 8.283], [7.18, 1.645, 6.539], [8.071, 7.468, 10.748], [1.966, 5.513, 5.866], [2.841, 3.893, 9.821], [10.245, 7.582, 7.498], [2.444, 9.128, 10.38], [1.811, 10.521, 10.986], [6.762, 8.245, 5.469], [7.498, 1.3, 8.117], [9.775, 0.382, 10.585], [8.402, 5.485, 7.632], [5.385, 9.648, 13.472], [0.429, 5.288, 8.204], [7.719, 4.667, 12.081], [3.124, 0.401, 6.89], [3.268, 7.054, 7.628], [1.284, 6.538, 11.859], [0.133, 3.794, 11.595], [6.592, 7.907, 10.188], [9.973, 4.476, 5.912], [5.095, 7.608, 10.762], [4.161, 1.462, 12.393], [5.882, 6.712, 7.457], [0.557, 3.234, 14.588], [8.645, 8.725, 11.594], [7.27, 10.444, 10.263], [1.796, 0.036, 7.76], [5.55, 1.588, 6.339], [4.544, 6.226, 8.215], [1.657, 7.781, 10.892], [3.195, 3.532, 8.307], [9.125, 6.964, 9.641], [7.247, 4.13, 14.985], [9.025, 3.771, 11.683], [5.655, 4.299, 15.454], [1.057, 1.199, 8.655], [6.973, 10.341, 8.666], [4.412, 6.795, 5.33], [4.245, 4.676, 7.832], [9.366, 8.758, 5.478], [4.045, 2.17, 8.415], [5.191, 7.048, 12.258], [7.913, 9.271, 6.058], [8.308, 4.665, 6.235], [7.144, 5.593, 5.431], [2.264, 9.379, 8.806], [3.99, 2.516, 16.942], [2.872, 6.86, 6.05], [5.365, 10.351, 8.308], [4.565, 6.389, 9.822], [7.734, 9.245, 7.707], [4.026, 8.853, 10.712], [6.051, 6.814, 5.845], [0.667, 2.548, 10.752], [7.751, 3.126, 6.209], [8.473, 10.342, 11.383], [0.431, 7.025, 13.174], [2.99, 10.334, 14.281], [1.913, 2.63, 15.331], [1.903, 3.441, 7.295], [7.915, 6.212, 11.71], [0.908, 4.65, 6.772], [0.569, 5.285, 11.103], [4.39, 0.401, 13.519], [0.64, 10.018, 6.789], [0.274, 8.526, 6.298], [4.538, 0.976, 7.457], [0.711, 1.024, 10.248], [1.712, 7.989, 5.66], [7.834, 4.836, 13.722], [9.147, 0.785, 18.998], [2.27, 5.739, 21.635], [10.48, 2.289, 19.342], [10.244, 2.244, 21.428], [7.159, 2.493, 14.92], [2.271, 9.24, 21.638], [4.903, 2.195, 19.13], [4.753, 5.852, 19.375], [8.097, 0.21, 15.915], [10.235, 5.553, 19.309], [1.447, 2.165, 17.959], [3.737, 9.238, 23.035], [6.401, 0.495, 21.933], [7.516, 2.246, 21.636], [4.989, 5.744, 21.451], [6.401, 7.493, 21.934], [6.188, 4.072, 19.733], [5.032, 0.492, 23.408], [3.449, 5.774, 17.795], [7.847, 3.995, 23.452], [7.562, 0.244, 17.807], [5.962, 5.928, 17.667], [0.589, 7.438, 19.688], [7.514, 9.245, 21.638], [3.84, 8.189, 17.044], [3.737, 2.238, 23.035], [8.994, 2.243, 23.016], [10.286, 7.494, 23.383], [7.846, 0.496, 23.451], [10.242, 5.742, 21.428], [3.736, 5.738, 23.033], [4.988, 9.244, 21.452], [8.785, 8.991, 18.104], [10.216, 9.423, 19.342], [2.589, 7.488, 23.452], [8.516, 6.146, 18.498], [2.589, 3.988, 23.451], [5.032, 7.49, 23.409], [1.157, 0.488, 21.916], [3.1, 5.057, 15.54], [2.079, 7.405, 18.015], [1.157, 3.988, 21.914], [3.745, 0.482, 19.064], [2.588, 0.488, 23.456], [1.654, 6.259, 14.551], [8.994, 5.742, 23.016], [2.502, 3.944, 17.28], [0.958, 4.003, 19.885], [10.287, 3.99, 23.384], [3.685, 3.793, 19.133], [10.284, 0.493, 23.384], [5.032, 3.992, 23.41], [6.047, 7.481, 19.848], [4.99, 2.245, 21.452], [1.298, 9.322, 18.189], [6.232, 9.274, 17.643], [4.98, 9.132, 19.197], [0.475, 4.734, 15.236], [2.272, 2.237, 21.638], [4.588, 6.31, 16.084], [1.156, 7.489, 21.914], [8.993, 9.243, 23.016], [7.452, 4.477, 18.144], [7.516, 5.744, 21.637], [8.064, 4.715, 16.252], [1.51, 7.778, 15.986], [7.847, 7.493, 23.45], [6.401, 3.994, 21.934], [10.242, 9.243, 21.428], [1.007, 5.604, 17.796], [1.052, 0.536, 19.85], [6.456, 2.269, 17.596], [2.142, 0.449, 18.268], [0.898, 3.51, 13.023], [8.294, 0.545, 12.841], [7.992, 7.531, 16.414], [2.543, 5.863, 12.701], [4.747, 1.351, 14.912], [6.095, 7.209, 15.023], [9.111, 3.698, 18.909], [9.829, 2.23, 14.755], [3.045, 1.314, 15.537], [2.655, 0.046, 16.63], [8.415, 1.225, 14.459], [2.891, 9.007, 15.633], [6.231, 0.464, 19.704], [4.005, 3.822, 11.752], [3.513, 7.594, 19.529], [3.598, 7.61, 14.589], [5.138, 7.955, 13.7], [6.348, 4.02, 11.672], [5.559, 2.512, 15.953]]}, "run_times": ["melt and quench of 2 cells with the learned potential PET-MAD, 64 runs (164 atoms): 2,962 to 7,570 s each on 4 vCPUs (AMD EPYC).", "r²SCAN relaxation, 128 runs (164 atoms): 256 to 1,338 s each on 16 vCPUs (AMD EPYC, Intel Xeon).", "HSE06 single point, 4 runs (164 atoms): 573 to 1,251 s each on 16 vCPUs (AMD EPYC, Intel Xeon)."]}